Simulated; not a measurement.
{"formula": "La6NiOs2Br3", "space_group": "C2/m", "property": "electric field gradients and quadrupole couplings", "method": {"name": "r²SCAN+rVV10", "program": "our DFT code", "known_error": "These runs use's own PAW data, which differ from the ground state's."}, "notes": ["The gradients are for atoms at rest. Vzz is the tensor's principal value of largest size. A coupling is the size of eQVzz/h, for the isotope's tabulated quadrupole moment Q (Stone, IAEA, INDC(NDS)-0833, 2021). A site's number counts its element's sites in the structure's order.", "Spin–orbit coupling is left out, which can move the gradients at and beside Os. In our tests it moved some heavy elements' by next to nothing, and Bi's in Bi₂Se₃ by over half.", "We haven't compared a gradient at Os with measurement, so the known error doesn't cover it."], "values": {"sites": {"La1": {"Vzz_1e21_V_per_m2": -2.32, "asymmetry": 0.35, "isotope": "139La", "quadrupole_coupling_size_MHz": 11.5, "highest_NQR_line_MHz": 2.44}, "La2": {"Vzz_1e21_V_per_m2": -2.47, "asymmetry": 0.33, "isotope": "139La", "quadrupole_coupling_size_MHz": 12.3, "highest_NQR_line_MHz": 2.6}, "Ni": {"Vzz_1e21_V_per_m2": -4.09, "asymmetry": 0.05, "isotope": "61Ni", "quadrupole_coupling_size_MHz": 16.0, "highest_NQR_line_MHz": 8.02}, "Os": {"Vzz_1e21_V_per_m2": -16.3, "asymmetry": 0.01, "Vzz_axis": "at 57° to its shortest bond (to La)", "isotope": "189Os", "quadrupole_coupling_size_MHz": 338, "highest_NQR_line_MHz": 169}, "Br1": {"Vzz_1e21_V_per_m2": 2.89, "asymmetry": 0.19, "isotope": "79Br", "quadrupole_coupling_size_MHz": 21.6, "highest_NQR_line_MHz": 10.8}, "Br2": {"Vzz_1e21_V_per_m2": 2.82, "asymmetry": 0.13, "isotope": "79Br", "quadrupole_coupling_size_MHz": 21.0, "highest_NQR_line_MHz": 10.5}}}, "structure": {"cell": {"a": 7.144, "b": 12.377, "c": 8.186, "beta": 106.95}, "sites": [["La", "4i", 0.2726, 0, 0.8021], ["La", "8j", 0.2349, 0.1691, 0.1974], ["Ni", "2a", 0, 0, 0], ["Os", "4g", 0, 0.3335, 0], ["Br", "2d", 0, 0.5, 0.5], ["Br", "4h", 0, 0.1679, 0.5]], "relaxed_in": "r²SCAN+rVV10", "starting_structure": "a calculated one from the Alexandria database"}, "ground_state": {"method": "r²SCAN+rVV10", "program": "our DFT code", "energy_above_hull_meV_per_atom": 0, "magnetic_order": "none"}, "notes_on_the_results": {"notes": ["By Löwdin's projections in our DFT code, Os's d orbitals hold 7.28 electrons, and dxy + dx²−y² − (dxz + dyz)/2 − dz² is −0.01, with z along the axis of Vzz. These counts move charge from anions to cations, so they compare only between sites with like neighbours, and to about 0.03 electron. A positive imbalance makes Vzz more positive, but uneven p orbitals, which aren't counted, often outweigh it.", "The gradient at Ni is less sure than the known error says. In our repeats of gradients over 0.3 × 10²¹ V/m² that passed our other checks, our DFT code's and VASP's sizes differed by over a quarter at 17 of 48 sites of Ni, against 4% of the sites of most other elements.", "At La1, La2, Ni, Br1 and Br2, a coarser mesh of k-points may change the gradient by up to a quarter, or by 0.04 × 10²¹ V/m² where it is small."]}, "run_times": {"this_property": ["Our DFT code, r²SCAN+rVV10 single point with electric field gradients (12 atoms, 567 k-points): 4.0 min on 4 vCPUs (Intel Xeon).", "Our DFT code, r²SCAN+rVV10 single point with electric field gradients on a coarser k-mesh as a check (12 atoms, 294 k-points): 2.8 min on 4 vCPUs (Intel Xeon).", "Our DFT code, r²SCAN+rVV10 single point (12 atoms, 294 k-points): 36 s on 16 vCPUs (Intel Xeon).", "Together these used 37 vCPU-minutes."]}}